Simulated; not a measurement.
{"formula": "CsInCl3", "space_group": "I4/m", "property": "relaxed structure and ground state", "method": {"name": "MS2", "program": "VASP 6.6.1", "in_general": "The crystal is relaxed with density functional theory in VASP, a plane-wave PAW code, using MS2, a meta-GGA functional, with spin. DFT starts from a learned potential's guess (PET-MAD or PET-OMat) where that lies near the starting structure, and from the starting structure too where the guess goes far. A few collinear magnetic orders are tried wherever a moment survives, and the relaxation keeps the starting symmetry unless such an order lowers it. All this is at 0 K, for perfectly ordered crystals, without zero-point energy, spin–orbit coupling, a Hubbard U or long-range dispersion forces. VASP gives the energies, forces and stresses, and our own optimiser moves the atoms and the cell, with the stress corrected for the finite cutoff. In our tests, runs on one structure settled in states up to 0.17 eV per atom apart, and volumes were up to 8% too small."}, "values": {"volume_Å3_per_atom": 32.36, "density_g_per_cm3": 3.63, "formation_energy_eV_per_atom": -1.56, "band_gap_eV": 2.19, "least_direct_gap_eV": 2.3, "magnetic_order": "none"}, "structure": {"cell": {"a": 17.088, "c": 11.082}, "sites": [["Cs", "4d", 0, 0.5, 0.25], ["Cs", "16i", 0.108, 0.2121, 0.2203], ["In", "2a", 0, 0, 0], ["In", "2b", 0, 0, 0.5], ["In", "8h", 0.094, 0.6944, 0], ["In", "8h", 0.2447, 0.417, 0], ["Cl", "4e", 0, 0, 0.2722], ["Cl", "8h", 0.0501, 0.8359, 0], ["Cl", "8h", 0.0466, 0.3508, 0], ["Cl", "8h", 0.1387, 0.5549, 0], ["Cl", "8h", 0.2356, 0.7408, 0], ["Cl", "8h", 0.3647, 0.5615, 0], ["Cl", "16i", 0.0949, 0.6995, 0.2313]], "relaxed_in": "MS2", "starting_structure": "a calculated one from the Open Quantum Materials Database", "before_relaxation": {"space_group": "I4/m", "cell": {"a": 17.144, "c": 11.125}, "sites": [["Cs", "4d", 0, 0.5, 0.25], ["Cs", "16i", 0.1081, 0.2121, 0.2206], ["In", "2a", 0, 0, 0], ["In", "2b", 0, 0, 0.5], ["In", "8h", 0.0928, 0.6943, 0], ["In", "8h", 0.244, 0.4163, 0], ["Cl", "4e", 0, 0, 0.2711], ["Cl", "8h", 0.0482, 0.8363, 0], ["Cl", "8h", 0.0486, 0.351, 0], ["Cl", "8h", 0.1374, 0.5544, 0], ["Cl", "8h", 0.2351, 0.7421, 0], ["Cl", "8h", 0.3642, 0.5626, 0], ["Cl", "16i", 0.0942, 0.6995, 0.2325]]}}, "notes_on_the_results": {"notes": ["Relaxed CsInCl₃: space group I4/m, 50 atoms in the primitive cell, 32.36 Å³ per atom, 3.63 g/cm³", "Neighbours: Cs1 has 12 Cl (4 at 3.76, 4 at 3.78 and 4 at 3.85 Å) [CsCl₁₂ cuboctahedron]. Cs2 has 11 Cl at 3.46 to 4.11 Å. In1 has 6 Cl (4 at 2.93 and 2 at 3.02 Å) [InCl₆ octahedron]. In2 and In3 have 6 Cl at 2.50 to 2.57 Å [InCl₆ octahedron]. In4 has 6 Cl at 2.97 to 3.43 Å [1 more Cl at 3.57 Å]. Cl1, Cl2, Cl4 and Cl7 have 2 In (1 at 2.50 to 2.57 and 1 at 2.93 to 3.08 Å) (160 to 180° apart) and 4 Cs at 3.69 to 4.11 Å. Cl3 has 1 In at 2.52 Å and 4 Cs (2 at 3.56 and 2 at 3.85 Å). Cl5 has 2 In at 2.55 and 3.11 Å (166° apart) and 4 Cs (2 at 3.58 and 2 at 3.94 Å). Cl6 has 3 In (1 at 2.54, 1 at 3.21 and 1 at 3.43 Å) and 2 Cs at 3.46 Å.", "Formation energy: −1.560 eV per atom, from bcc Cs (space group Im-3m), tetragonal In (space group I4/mmm) and Cl₂ molecules.", "Magnetism: no moments survive from a start with parallel spins.", "Band gap (MS2): 2.19 eV, indirect, from the zone-boundary point k = (0.5, 0.5, 0) to the zone-boundary point k = (0.5, 0, 0.5). The least direct gap is 2.30 eV, at the zone-boundary point k = (0.5, 0, 0.5). Here k is in the reciprocal axes of the conventional cell."]}, "run_times": {"this_calculation": ["The learned potential PET-MAD, first guess at the structure, which DFT may not use (50 atoms): 18 s on 4 vCPUs (AMD EPYC).", "VASP, MS2 single point (50 atoms, 4 k-points, spin-polarised, light settings): 44 min on 16 vCPUs (AMD EPYC).", "The learned potential PET-OMat, finite-difference Hessian to precondition DFT's relaxation, 2 runs (50 atoms): 12 to 14 s each on 4 vCPUs.", "VASP, MS2 relaxation (50 atoms, 4 k-points, 5 steps): 58 min on 16 vCPUs (AMD EPYC).", "VASP, MS2 relaxation (50 atoms, 3×3×3 k-mesh, 3 steps): 68 min on 32 vCPUs (AMD EPYC).", "VASP, MS2 single point with band energies (50 atoms, 2×2×2 k-mesh, bands at 72 k-points): 2.5 h on 16 vCPUs (Intel Xeon).", "Together these used 104 vCPU-hours."]}}